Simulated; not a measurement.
{"formula": "K2TeBr2Cl4", "space_group": "I4/m", "property": "spin–orbit splittings at the band edges", "method": {"name": "r²SCAN with spin–orbit coupling", "program": "dft", "known_error": "In our tests on 11 semiconductors with no atom heavier than tellurium, r²SCAN's split-off energies were typically 5% under the measured ones (in Carrier and Wei, arXiv:cond-mat/0403409), while its gaps are usually too narrow, and its spin splittings have had only one test against measurement (Sakano et al., arXiv:1205.3005)."}, "notes": ["The bands, and so the gap, were made self-consistent with spin–orbit coupling, with no atom moved.", "The crystal has an inversion, which with time reversal keeps every level twofold, so no band's spins are split.", "Coordinates of k are in the reciprocal axes of the conventional cell.", "The remaining notes are on the crystal's structure and ground state.", "The gap of a halide in r²SCAN+rVV10 is typically 25 to 35% too narrow, by our tests.", "With spin–orbit coupling a gap in r²SCAN+rVV10 is usually too narrow, so it needn't be nearer the real one than the gap without."], "caution": "Some of these results are doubtful; see the notes after them.", "structure": {"cell": {"a": 7.058, "c": 10.682}, "sites": [["K", "4d", 0, 0.5, 0.25], ["Te", "2a", 0, 0, 0], ["Br", "4e", 0, 0, 0.2542], ["Cl", "8h", 0.1863, 0.3088, 0]], "relaxed_in": "r²SCAN+rVV10", "starting_structure": "a calculated one, made by putting other elements into a structure from the Materials Project or the Crystallography Open Database and relaxing it with the learned potential PET-OMat"}, "values": {"r²SCAN_gap_without_the_coupling_eV": 2.52, "r²SCAN_gap_with_the_coupling_eV": 2.4, "valence_top_at": "zone-boundary point k = (0, 0, 1)", "conduction_bottom_at": "zone-boundary point k = (0.5, 0, 0.5)", "valence_spin_splitting_meV": 0, "valence_spin_splitting_coefficient_α_eV_Å": 0, "conduction_spin_splitting_meV": 0, "conduction_spin_splitting_coefficient_α_eV_Å": 0}, "ground_state": {"method": "r²SCAN+rVV10", "program": "dft", "energy_above_hull_meV_per_atom": 4, "magnetic_order": "none"}, "notes_on_the_results": {"notes": ["Without the coupling, the conduction edge at the zone-boundary point k = (0.5, 0, 0.5) has three levels within 1.08 eV. With it, the second pair of levels there lies 934 meV higher than the first, and the third 1.31 eV higher. The closest fit to one threefold level has a split-off energy of 616 meV. That doesn't count as a value, since levels so far apart may be unrelated, and fit by chance.", "Without the coupling, the valence edge isn't a threefold level that lies clear of the other bands, so it gets no split-off energy."]}, "run_times": {"this_property": ["r²SCAN single point, 2 runs (9 atoms): 8 s (4×4×4 k-mesh) and 15 s (144 k-points) on 4 vCPUs (Intel Xeon).", "r²SCAN single point with band energies, 2 runs (9 atoms, 4×4×4 k-mesh): 16 s (bands at 29 k-points) and 21 s (bands at 54 k-points) on 4 vCPUs (Intel Xeon).", "r²SCAN+SOC single point with band energies (9 atoms, 4×4×4 k-mesh, with a search for the band edges over many further k-points): 5 s on 16 vCPUs (AMD EPYC).", "Together these used 5.3 vCPU-minutes."]}}